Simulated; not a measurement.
{"formula": "CsCuAmS3", "space_group": "Cmcm", "property": "orbital make-up of the electronic states", "method": {"name": "r²SCAN+rVV10, with Löwdin's projections of the states", "program": "our DFT code", "known_error": "In our tests on 61 crystals, our DFT code and VASP agreed within 0.05 eV on a centre and 1 point on a share nine times in ten, but another choice of orbitals often changes a share by 10 to 60% of itself, and typically moves a centre by 0.1 eV, or by 0.3 for an early metal's d and 0.7 for a metal's p."}, "notes": ["Our DFT code projects the states on free atoms' orbitals, made orthogonal by Löwdin's method, and our own script averages over energy, so counts and shares are approximate.", "A shell's centre is the mean energy of the middle 80% of its filled states, over all its element's atoms, and its marks are the means around their 10% and 90% points. Its count includes its share of the bonds, so a formally empty shell has one too.", "Energies are from the Fermi level, and states are counted down to −12 eV, or −17 for Cs 5p, Am 6d and S 3p. A shell may have gaps between its marks, so its centre is a mean and needn't be a level. Weight in a distant band can pull a mark far out, and the centre too.", "In reality the 5f states of Am are much changed by spin–orbit coupling and by correlation, which are left out, so their figures are only a rough guide.", "Densities of states are of both spins, and are converged to about 5%, except beside narrow peaks and in dips. Those at the Fermi level are averaged over about 0.1 eV, so beside a steep edge they take in its tail.", "The empty d shell of Cs isn't projected on, though those of Ca, Sr and Ba are. So the other atoms' figures take in part of that weight, and can read up to about a fifth higher than they would beside one of those three.", "The rest of the states lies in shells that aren't named, such as most elements' outer s, or in no orbital, as between the atoms. Most metals' empty p shells aren't projected on, so their neighbours' counts and shares take in part of that weight.", "The d shell of Am is wide enough to take in part of the neighbours' states, so its weight in the filled states and at the Fermi level can be too high.", "These states are calculated without spin–orbit coupling, which would split Cs 5p.", "The remaining notes are on the crystal's structure and ground state.", "Nearly all the compounds of Am from which the hull is built are copies of like elements' compounds, so a missing competing phase is likelier than usual.", "A partly filled 5f shell has several states in r²SCAN, and a calculation can end in one that is up to 0.1 eV per atom above the lowest, with another gap and another ranking of the magnetic orders. In our tests against measurement, r²SCAN bound trivalent americium too weakly, by about 0.8 eV for each Am atom, and tetravalent by 0.4. So it can make americium divalent where it really isn't.", "The ground state's moments on americium are the spins alone, without the orbital moments that spin–orbit coupling brings. In trivalent americium, the usual kind, the orbital moment cancels the spin, so americium may really have no moment.", "r²SCAN puts the filled 5f levels of americium too high and the empty ones too low, which can close a gap, and then makes its magnetic order unreliable.", "r²SCAN+rVV10 can give a metal moments that are too large, or that the real one lacks, and can choose the wrong order."], "caution": "The crystal's structure or ground state is in some doubt; see the notes after the results.", "structure": {"cell": {"a": 3.98, "b": 15.099, "c": 10.357}, "sites": [["Cs", "4c", 0, 0.2623, 0.25], ["Cu", "4c", 0, 0.5397, 0.25], ["Am", "4a", 0, 0, 0], ["S", "4c", 0, 0.9517, 0.25], ["S", "8f", 0, 0.3844, 0.5611]], "relaxed_in": "r²SCAN+rVV10", "starting_structure": "a guess, made by putting other elements into another crystal's structure, with its cell estimated from like compounds, by learned potentials and a fit to DFT's volumes"}, "values": {"filled_shells": {"Cs 5p": {"electrons_per_atom": 6.0, "centre_eV": -8.25, "lower_mark_eV": -8.7, "upper_mark_eV": -7.8}, "Cu 3d": {"electrons_per_atom": 9.6, "centre_eV": -2.4, "lower_mark_eV": -3.7, "upper_mark_eV": -0.9}, "Am 6d": {"electrons_per_atom": 2.3, "centre_eV": null, "lower_mark_eV": null, "upper_mark_eV": -1.4}, "Am 5f": {"electrons_per_atom": 6.3, "centre_eV": -1.08, "lower_mark_eV": -2.1, "upper_mark_eV": -0.6}, "S 3p": {"electrons_per_atom": 4.7, "centre_eV": -2.7, "lower_mark_eV": -4.3, "upper_mark_eV": -0.9}}, "states_at_the_fermi_level_per_eV_per_atom": 0.41, "mean_states_per_eV_per_atom_in_ranges_from_the_fermi_level": {"−1.5 to 0 eV": 1.2, "−0.3 to 0 eV": 0.31, "0 to 0.3 eV": 0.5, "0 to 1.5 eV": 0.22}, "shares_at_the_fermi_level_percent": {"Am 5f": 46, "S 3p": 35, "Cu 3d": 12, "Am 6d": 3, "the rest": 3}, "states_at_the_fermi_level_per_eV_per_atom_of_its_element": {"Cu 3d": 0.31, "Am 6d": 0.077, "Am 5f": 1.14, "S 3p": 0.28}}, "ground_state": {"method": "r²SCAN+rVV10", "program": "our DFT code", "energy_above_hull_meV_per_atom": 0, "magnetic_order": "ferromagnetic", "kind_of_order_is_decided_in_this_method": false}, "notes_on_the_results": {"notes": ["Part of Am 6d lies far down, among the s bands, which pull its lower mark down to −12.6 eV, and can pull its centre too, which comes out at −5.01 eV, so neither is given as a value.", "Within 1.5 eV of the Fermi level the density of states, per eV and atom and averaged over about 0.1 eV, is highest (2.45) at −0.85 eV. It stays above half of that from −1.83 to −0.63 eV, which reaches beyond those 1.5 eV. Within 1.5 eV of the Fermi level it is lowest (0.000) at the upper end of that range.", "The remaining notes are on the crystal's structure and ground state.", "The magnetic order is undecided, since the lowest states are too close to rank with confidence."]}, "run_times": {"this_property": ["Our DFT code, r²SCAN+rVV10 single point with density of states (12 atoms, 324 k-points, 2,023-point k-mesh for the density of states, spin-polarised): 3.3 min on 16 vCPUs (Intel Xeon)."]}}